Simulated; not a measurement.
{"formula": "LaNiRhGe2", "space_group": "I-4m2", "property": "relaxed structure and formation energy", "method": {"name": "r²SCAN", "program": "dft", "known_error": "On magnetic metals in our tests, it missed measured formation enthalpies by 0.08 eV per atom and volumes by 2% on average. Its competing phases and elements may have used any of our builds. Put on one zero, their energies agreed within 0.13 meV per atom in nine of ten, but about one magnetic run in fifty ended in another state."}, "notes": ["A learned potential took the relaxation's first steps, and DFT finished it. No distortion of lower symmetry was looked for, except any that an order of spins or orbitals brings, so the crystal may be unstable against one.", "The hull is built from a list of measured and predicted phases of these elements, in the same method. Most of those were relaxed by a learned potential and then loosely by DFT, which in a few left the potential's cell as it was.", "In our tests the cohesive energies of 22 transition metals missed by 0.4 eV per atom on average, and a compound carries its elements' errors in proportion.", "The states at the Fermi level are averaged over about 0.1 eV.", "The formation energy is relative to double hcp La, ferromagnetic fcc Ni, fcc Rh and diamond Ge.", "r²SCAN can give a metal moments that are too large, or that the real one lacks, and can choose the wrong order."], "values": {"formation_energy_eV_per_atom": -0.79, "energy_above_hull_meV_per_atom": 74, "cohesive_energy_eV_per_atom": 5.15, "band_gap_eV": 0.0, "states_at_fermi_level_per_eV_per_atom": 0.51, "unenhanced_sommerfeld_coefficient_mJ_per_K2_per_mol_of_atoms": 1.21, "density_g_per_cm3": 8.15, "volume_Å3_per_atom": 18.16, "magnetic_order": "ferromagnetic", "kind_of_order_is_decided_in_this_method": true, "net_moment_μB_per_formula_unit": 1.08, "dimensions_of_bonding": 3, "is_polar": false, "nearest_neighbours_Å": {"Ni–Ge": 2.44, "Rh–Ge": 2.44, "La–Ge": 3.25}, "neighbours": {"La": "8 Ge at 3.25 Å, 4 Ni at 3.33 Å and 4 Rh at 3.33 Å [2 more Ge at 3.84 Å]", "Ni": "4 Ge at 2.44 Å, 4 Rh at 2.96 Å and 4 La at 3.33 Å", "Rh": "4 Ge at 2.44 Å, 4 Ni at 2.96 Å and 4 La at 3.33 Å", "Ge": "2 Ni at 2.44 Å, 2 Rh at 2.44 Å, 1 Ge at 2.68 Å and 4 La at 3.25 Å [1 more La at 3.84 Å]"}, "lowest_mixture_of_other_formulas": [{"formula": "LaNi2Ge2", "space_group": "I4/mmm", "share_of_atoms": 0.5, "formation_energy_eV_per_atom": -0.701, "structure_is_from": "the Materials Project"}, {"formula": "LaRh2Ge2", "space_group": "I4/mmm", "share_of_atoms": 0.5, "formation_energy_eV_per_atom": -0.967, "structure_is_from": "the Materials Project"}], "energy_above_that_mixture_meV_per_atom": 44}, "structure": {"cell": {"a": 4.188, "c": 10.356}, "sites": [["La", "2a", 0, 0, 0], ["Ni", "2c", 0, 0.5, 0.25], ["Rh", "2d", 0, 0.5, 0.75], ["Ge", "4e", 0, 0, 0.3705]], "relaxed_in": "r²SCAN", "before_relaxation": {"source": "a calculated one from the Alexandria database", "space_group": "I-4m2", "cell": {"a": 4.228, "c": 10.344}, "sites": [["La", "2a", 0, 0, 0], ["Ni", "2c", 0, 0.5, 0.25], ["Rh", "2d", 0, 0.5, 0.75], ["Ge", "4e", 0, 0, 0.3701]]}}, "notes_on_the_results": {"notes": ["The crystal lies 74 meV per atom above another structure of this formula, one built by analogy with a form of LaNiRhSn₂, in space group P4/nmm. That structure has a formation energy of −0.864 eV per atom and 17.7 Å³ per atom, and is listed with 10 atoms in its primitive cell. On its own mesh of k-points, that structure's gap is zero in r²SCAN."]}, "run_times": {"relaxation_and_ground_state": ["The learned potential PET-OMat, first guess at the structure, which DFT may not use (5 atoms): 11 s on 4 vCPUs (AMD EPYC).", "r²SCAN single point, 13 runs: from 11 s (5 atoms, 400 k-points, light settings) to 34 s (10 atoms, 200 k-points, spin-polarised, light settings) on 4 vCPUs (Intel Xeon), summing to 4.0 min.", "r²SCAN single point, 5 runs (spin-polarised): from 13 s (10 atoms, 486 k-points) to 40 s (20 atoms, 108 k-points, light settings) on 16 vCPUs, summing to 2.2 min.", "r²SCAN relaxation (5 atoms, 400 k-points, spin-polarised, 5 steps): 25 s on 4 vCPUs (Intel Xeon).", "r²SCAN relaxation, 2 runs (spin-polarised, 5 steps): 13 s (5 atoms, 972 k-points) and 27 s (10 atoms, 486 k-points) on 16 vCPUs.", "r²SCAN single point with band energies (5 atoms, 972 k-points, bands at 210 k-points, spin-polarised): 19 s on 16 vCPUs (Intel Xeon).", "Together these used 69 vCPU-minutes."]}}